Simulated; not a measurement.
{"formula": "La3AgFe4O12", "space_group": "Pm", "property": "relaxed structure and formation energy", "method": {"name": "r²SCAN+U (U = 2.5 eV on Fe)", "program": "dft", "known_error": "On oxides and halides with a U in our tests, it missed measured formation enthalpies by 0.03 eV per atom and volumes by 1% on average. Its competing phases and elements may have used any of our builds. Put on one zero, their energies agreed within 0.13 meV per atom in nine of ten, but about one magnetic run in fifty ended in another state."}, "notes": ["A learned potential took the relaxation's first steps, and DFT finished it. No distortion of lower symmetry was looked for, except any that an order of spins or orbitals brings, so the crystal may be unstable against one.", "The hull is built from a list of measured and predicted phases of these elements, in the same method. Most of those were relaxed by a learned potential and then loosely by DFT, which in a few left the potential's cell as it was.", "The energies of the metals with a U, and of O₂, F₂ and Cl₂, each have a shift that is fitted to measured formation enthalpies.", "The states at the Fermi level are averaged over about 0.1 eV.", "A label such as La1 counts that element's sites, in the structure's order.", "The formation energy is relative to fcc Ag, double hcp La, Fe's fitted energy and O₂'s fitted energy.", "Our list of phases has no other structure of this formula, so none was compared.", "The relaxed crystal is itself among the listed phases, one from the Materials Project.", "r²SCAN+U can choose the wrong magnetic order, or give one to a crystal that really has none."], "caution": "Some of these results are doubtful; see the notes after them.", "values": {"formation_energy_eV_per_atom": -2.316, "energy_above_hull_meV_per_atom": 58, "band_gap_eV": 0.0, "states_at_fermi_level_per_eV_per_atom": 0.35, "unenhanced_sommerfeld_coefficient_mJ_per_K2_per_mol_of_atoms": 0.83, "density_g_per_cm3": 6.67, "volume_Å3_per_atom": 11.71, "magnetic_order": "antiferromagnetic", "kind_of_order_is_decided_in_this_method": true, "net_moment_μB_per_formula_unit": 0.0, "dimensions_of_bonding": 3, "is_polar": true, "nearest_neighbours_Å": {"Fe–O": 1.92, "Ag–O": 2.41, "La–O": 2.43}, "neighbours": {"Ag": "12 O at 2.41 to 3.11 Å [distorted AgO₁₂ cuboctahedron]", "La1 and La2": "12 O at 2.43 to 3.14 Å [distorted LaO₁₂ cuboctahedron]", "La3": "11 O at 2.44 to 2.99 Å [1 more O at 3.09 Å]", "Fe1 and Fe2": "6 O at 1.92 to 2.03 Å [FeO₆ octahedron, angles 84 to 95°]", "O1": "2 Fe at 1.92 Å (159° apart), 1 Ag at 2.41 Å and 2 La at 2.72 and 2.80 Å", "O2": "2 Fe at 1.92 Å (159° apart), 2 La at 2.44 and 3.09 Å and 2 Ag at 2.62 and 2.90 Å", "O3": "2 Fe at 2.03 Å (159° apart) and 3 La (1 at 2.43, 1 at 2.75 and 1 at 2.76 Å)", "O4": "2 Fe at 2.03 Å (160° apart) and 3 La (1 at 2.44, 1 at 2.58 and 1 at 2.92 Å)", "O5": "2 Fe at 1.95 and 1.98 Å (169° apart), 1 Ag at 2.54 Å and 3 La (1 at 2.59, 1 at 2.85 and 1 at 2.99 Å)", "O6": "2 Fe at 1.97 Å (160° apart) and 3 La (1 at 2.49, 1 at 2.63 and 1 at 2.81 Å)", "O7": "2 Fe at 1.97 and 1.98 Å (167° apart), 3 La (1 at 2.52, 1 at 2.66 and 1 at 3.03 Å) and 1 Ag at 2.79 Å", "O8": "2 Fe at 1.95 and 1.96 Å (154° apart), 2 La at 2.46 and 2.55 Å and 1 Ag at 2.98 Å"}, "shortest_distances_of_other_pairs_Å": {"La–Fe": 3.27, "Ag–Fe": 3.29, "Fe–Fe": 3.78, "Ag–La": 3.82, "La–La": 3.84}, "lowest_mixture_of_other_formulas": [{"formula": "LaFeO3", "space_group": "Pnma", "share_of_atoms": 0.625, "formation_energy_eV_per_atom": -2.848, "structure_is_from": "the Materials Project"}, {"formula": "Fe2O3", "space_group": "R-3c", "share_of_atoms": 0.188, "formation_energy_eV_per_atom": -1.703, "structure_is_from": "the Materials Project"}, {"formula": "LaAg2O4", "space_group": "C2/c", "share_of_atoms": 0.175, "formation_energy_eV_per_atom": -1.573, "structure_is_by_analogy": true}, {"formula": "O2", "share_of_atoms": 0.013}], "energy_above_that_mixture_meV_per_atom": 58}, "structure": {"cell": {"a": 5.466, "b": 7.767, "c": 5.517, "beta": 89.45}, "sites": [["Ag", "1a", 0.0078, 0, 0.0077], ["La", "1a", 0.4984, 0, 0.4958], ["La", "1b", 0.0266, 0.5, 0.9984], ["La", "1b", 0.5218, 0.5, 0.4993], ["Fe", "2c", 0.01, 0.2434, 0.5065], ["Fe", "2c", 0.5144, 0.2431, -0.0019], ["O", "1a", 0.0052, 0, 0.5709], ["O", "1a", 0.5341, 0, 0.9364], ["O", "1b", 0.0211, 0.5, 0.4398], ["O", "1b", 0.4945, 0.5, 0.0587], ["O", "2c", 0.2512, 0.2201, 0.2448], ["O", "2c", 0.2816, 0.283, 0.7327], ["O", "2c", 0.7344, 0.2339, 0.2806], ["O", "2c", 0.7739, 0.2988, 0.7627]], "relaxed_in": "r²SCAN+U (U = 2.5 eV on Fe)", "before_relaxation": {"source": "a calculated one from the Alexandria database", "space_group": "Pm", "cell": {"a": 5.533, "b": 7.912, "c": 5.54, "beta": 90.03}, "sites": [["Ag", "1a", 0, 0, 0], ["La", "1a", 0.4821, 0, 0.4958], ["La", "1b", 0.0384, 0.5, 0.9979], ["La", "1b", 0.5333, 0.5, 0.5079], ["Fe", "2c", 0.0071, 0.2454, 0.5043], ["Fe", "2c", 0.5144, 0.2445, 0.0032], ["O", "1a", 0.0079, 0, 0.5775], ["O", "1a", 0.5476, 0, 0.9351], ["O", "1b", 0.0181, 0.5, 0.434], ["O", "1b", 0.4852, 0.5, 0.0669], ["O", "2c", 0.2305, 0.2091, 0.2271], ["O", "2c", 0.2918, 0.282, 0.7219], ["O", "2c", 0.7124, 0.232, 0.3018], ["O", "2c", 0.7835, 0.304, 0.7778]]}}, "notes_on_the_results": {"notes": ["Through its 12 O, Ag shares faces with 6 La and 8 Fe, and corners with 4 Ag and 8 La. Through its 12 O, La1 shares faces with 4 Ag, 2 La and 8 Fe, and corners with 12 La. Through its 12 O, La2 shares faces with 2 Ag, 4 La and 8 Fe, and corners with 12 La. Through its 11 O, La3 shares faces with 6 La and 6 Fe, edges with 2 Fe, and corners with 8 Ag and 2 La. Through its 6 O, Fe1 shares faces with 2 Ag and 6 La, and corners with 6 Fe (Fe–O–Fe 154 to 169°). Through its 6 O, Fe2 shares faces with 2 Ag and 5 La, an edge with 1 La, and corners with 6 Fe (Fe–O–Fe 154 to 169°).", "Occupations of the d shells' natural orbitals, out of 1 for each spin, with U = 2.5 eV on Fe: Fe1, majority 1.00 × 3, 0.93, 0.92 and minority 0.29 × 2, 0.14, 0.13, 0.12; Fe2, majority 1.00 × 3, 0.94, 0.93 and minority 0.29, 0.28, 0.13, 0.12, 0.11.", "The electrons with a U may settle in several states, and this is the lowest that a search found in this cell.", "Its Fermi level lies about 0.3 eV below a gap of about 1.3 eV, with 4 holes between them for every 40 atoms.", "The crystal comes out as a metal with its U, which suits insulators: a U favours moments, and an order of charges or orbitals that would open a gap can be missed."]}, "run_times": {"relaxation_and_ground_state": ["The learned potential PET-OMat, first guess at the structure, which DFT may not use (20 atoms): 7 s on 4 vCPUs (Intel Xeon).", "r²SCAN+U single point, 6 runs: from 37 s (20 atoms, 108 k-points, light settings) to 45 s (40 atoms, 12 k-points, spin-polarised, light settings) on 4 vCPUs (AMD EPYC), summing to 4.1 min.", "r²SCAN+U single point, 20 runs (spin-polarised): from 19 s (20 atoms, 108 k-points, light settings) to 3.7 min (40 atoms, 225 k-points) on 16 vCPUs (AMD EPYC), summing to 16 min.", "r²SCAN+U search for the lowest filling of the orbitals, 2 runs (spin-polarised, light settings): 36 s (40 atoms, 6 k-points) and 62 s (20 atoms, 12 k-points) on 4 vCPUs (AMD EPYC).", "r²SCAN+U relaxation, 6 runs (spin-polarised): from 77 s (20 atoms, 150 k-points, 6 steps) to 3.9 min (20 atoms, 450 k-points, 4 steps) on 16 vCPUs (AMD EPYC), summing to 15 min.", "r²SCAN+U single point with band energies (40 atoms, 225 k-points, bands at 131 k-points, spin-polarised): 4.9 min on 16 vCPUs (AMD EPYC).", "Together these used 9.8 vCPU-hours."]}}